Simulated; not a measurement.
{"formula": "TlVPS5", "space_group": "C2/m", "property": "band gap", "method": {"name": "HSE06, without phonons or spin–orbit coupling, but for the values that name the coupling", "program": "dft", "known_error": "In our tests on 44 magnetic insulators of 3d metals, HSE06 missed the measured gap, mostly an edge of absorption, by 0.7 eV on average, and was usually too wide."}, "notes": ["The least direct gap is taken within one spin.", "HSE06 can open a false gap in a magnetic chalcogenide, pnictide or intermetallic compound of V, Cr, Fe, Co or Ni that is really a metal, or make a real gap far too wide: in one of our tests three times the measured one.", "That is with the moments along c, and is only an estimate, since a magnet's band edges may be other states in the two methods.", "Coordinates of k are in the reciprocal axes of the conventional cell.", "The remaining notes are on the crystal's structure and ground state.", "r²SCAN can choose the wrong magnetic order, or give one to a crystal that really has none."], "caution": "The crystal's structure or ground state is in some doubt; see the notes after the results.", "structure": {"cell": {"a": 17.8, "b": 6.884, "c": 6.534, "beta": 100.65}, "sites": [["Tl", "4i", 0.2186, 0, 0.2217], ["V", "4g", 0, 0.2121, 0], ["P", "4i", 0.368, 0, 0.778], ["S", "4i", 0.065, 0, 0.842], ["S", "4i", 0.2545, 0, 0.7185], ["S", "4i", 0.4179, 0, 0.0906], ["S", "8j", 0.0833, 0.2602, 0.3316]], "relaxed_in": "r²SCAN", "starting_structure": "a guess, made by putting other elements into another crystal's structure, and relaxing or resizing it with learned potentials"}, "values": {"band_gap_eV": 1.37, "gap_type": "indirect", "valence_top_at": "zone-boundary point k = (0, 0, 0.5)", "conduction_bottom_at": "zone-boundary point k = (1, 0, 0)", "least_direct_gap_eV": 1.48, "least_direct_gap_at": "zone-boundary point k = (1, 0, 0)", "band_gap_with_spin_orbit_eV": 1.37}, "ground_state": {"method": "r²SCAN", "program": "dft", "energy_above_hull_meV_per_atom": 0, "band_gap_eV": 0.17, "band_gap_with_spin_orbit_eV": 0.17, "magnetic_order": "ferromagnetic", "kind_of_order_is_decided_in_this_method": false}, "notes_on_the_results": {"notes": ["Both edges belong to the majority spin.", "Spin–orbit coupling doesn't change the gap in r²SCAN on this structure, and so is taken not to change HSE06's.", "The coupling changes the ground state's gap by at most a third, and on average narrows its direct gaps by under a third of the least one, so the bands are taken not to be inverted by it.", "The remaining notes are on the crystal's structure and ground state.", "The magnetic order is undecided, since the lowest states are too close to rank with confidence.", "Calculated moments can open a gap as narrow as this crystal's in one that is really a metal, as r²SCAN's do in TaSe₂, though a real gap may also be wider."]}, "run_times": {"this_property": ["HSE06 single point with band energies (16 atoms, 20 k-points, bands at 6 k-points, spin-polarised): 63 s on 16 vCPUs (Intel Xeon)."]}}